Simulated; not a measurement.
{"formula": "Cu2CdSnTeSe3", "space_group": "Cm", "property": "surface energy and work function", "of": {"face": "(1 1 0)", "terminations": ["half a plane of Te, with Cu at 0.77 Å beneath it as cut", "half a plane of Te, with Cd at 0.59 Å beneath it as cut"]}, "method": {"name": "r²SCAN+rVV10 on a slab", "program": "dft", "known_error": "In our r²SCAN tests, work functions were 0.2 eV too low on average and up to 0.7 (37 faces of 16 crystals), and five elements' mean surface energies within 21% of measurement; compounds' are untested."}, "notes": ["The surface stress is rough: in our test on one face of a metal, it went from 0.8 to 1.9 N/m with the mesh and the thickness.", "The cut leaves half of one plane on each side, and a face that ends in a whole plane can have very different values.", "The slab's two sides differ, so its energy and stress are their means, and any pair of numbers is in the order of the terminations.", "The slab is bare and stoichiometric. A learned potential (PET-OMat) chose its cut and starting positions, from which r²SCAN+rVV10 relaxed it, with its middle held. A reconstruction may have been missed, and no other thickness was tried.", "The values leave out spin–orbit coupling.", "The remaining notes are on the crystal's structure and ground state.", "r²SCAN+rVV10 puts Cu's and Ag's filled d levels too high, so such a compound's gap is typically 0.6 to 1.1 eV too narrow, and can close."], "caution": "Some of these results are doubtful; see the notes after them.", "values": {"mean_surface_energy_J_per_m2": 0.63, "work_function_eV": [5.37, 5.01], "mean_tensile_surface_stress_averaged_over_directions_N_per_m": 0.6, "outer_atoms_move_out_from_slab_middle_A": [{"Te": -0.05}, {"Te": 0.49}]}, "structure": {"cell": {"a": 8.385, "b": 8.365, "c": 7.141, "beta": 125.45}, "sites": [["Cu", "4b", 0, 0.237, 0], ["Cd", "2a", 0.4948, 0, 0.4763], ["Sn", "2a", 0.98, 0, 0.4839], ["Te", "2a", 0.383, 0, 0.777], ["Se", "2a", 0.8825, 0, 0.7668], ["Se", "4b", 0.352, 0.257, 0.2074]], "relaxed_in": "r²SCAN+rVV10", "starting_structure": "a calculated one from the Open Quantum Materials Database", "slab": {"atoms": 48, "thickness_A": 15.9, "surface_cell": {"a": 5.92, "b": 13.02, "gamma": 89.7}}}, "ground_state": {"method": "r²SCAN+rVV10", "program": "dft", "energy_above_hull_meV_per_atom": 21, "magnetic_order": "none"}, "notes_on_the_results": {"notes": ["Relaxing forms new Cd–Te bonds of 2.84 Å in place of severed ones.", "It moves Cd atoms by up to 1.6 Å, so the values are of a face that has rearranged, and may no longer end as it was cut.", "The cut breaks 2.6 Cd–Se (2.66 Å), 2.6 Cu–Se (2.42 Å), 2.6 Cu–Te (2.55 Å), 1.3 Cd–Te (2.80 Å) and 1.3 Sn–Te (2.76 Å) bonds per nm², for the two new faces together.", "Another cut of this face gives 0.58 J/m², as the mean of its two sides."]}, "run_times": {"this_property": ["The learned potential PET-OMat, first guess at the structure, which DFT may not use (8 atoms): 7 s on 4 vCPUs (Intel Xeon).", "The learned potential PET-OMat, screening and relaxations of candidate slabs, 3 runs (at most 112 atoms): from 38 s (1 face) to 2.3 min (13 faces) on 16 vCPUs (Intel Xeon), summing to 4.0 min.", "r²SCAN+rVV10 relaxation in a fixed cell, 5 runs (cell with vacuum): from 82 s (24 atoms, 36 k-points, 5 steps) to 7.5 min (48 atoms, 24 k-points, 10 steps) on 16 vCPUs (AMD EPYC), summing to 18 min.", "r²SCAN+rVV10 single point, 9 runs: from 48 s (8 atoms, 1,200 k-points) to 3.2 min (16 atoms, 650 k-points) on 16 vCPUs (AMD EPYC), summing to 18 min.", "r²SCAN+rVV10 single point with band energies, 2 runs (cell with vacuum): 3.0 min (24 atoms, 100 k-points, bands at 38 k-points) and 4.7 min (48 atoms, 40 k-points, bands at 17 k-points) on 16 vCPUs (AMD EPYC).", "Together these used 13 vCPU-hours.", "These runs were for 5 cuts of its faces together."]}}